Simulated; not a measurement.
{"formula": "Na3Ce2NpTe6", "space_group": "C2/m", "property": "effective masses", "method": {"name": "r²SCAN+rVV10 without spin–orbit coupling or phonons, as the bare bands' conductivity masses, averaged over each edge's carriers at 300 K", "program": "The DFT code and BoltzTraP2 26.3.1"}, "notes": ["A carrier's mass is the harmonic mean over directions.", "The distance to the next band is the least at one k-point, among the states within 0.1 eV of the edge.", "A density-of-states mass is that of one band with both spins which would hold as many carriers.", "The moments are held in their order, which a real crystal may have lost at 300 K. Another order, even of nearly the same energy, can halve or double a heavy mass.", "Values are capped at 50 mₑ. A heavier mass is only rough, and the interpolation's noise can make it far too light.", "In reality an actinide's 5f bands are much changed by spin–orbit coupling and by correlation, which are left out, so the figures for any edge that is made of them are only a rough guide.", "Coordinates of k are in the reciprocal axes of the conventional cell.", "The remaining notes are on the crystal's structure and ground state.", "r²SCAN leaves the 4f electron of trivalent Ce at the Fermi level, which can make an insulator a metal. A partly filled 4f shell has several states in r²SCAN, and a calculation can end in one that is up to 0.1 eV per atom above the lowest.", "A partly filled 5f shell has several states in r²SCAN, and a calculation can end in one that is up to 0.1 eV per atom above the lowest, with another gap and another ranking of the magnetic orders.", "The ground state's moments on neptunium are the spins alone, without the orbital moments that spin–orbit coupling brings. The real moments on neptunium, and their order, may be quite different, or they may vanish.", "r²SCAN+rVV10 can choose the wrong magnetic order, or give one to a crystal that really has none."], "caution": "Some of these results are doubtful; see the notes after them.", "values": {"electron_mass_mₑ": 2.9, "electron_masses_by_direction_mₑ": {"at 3° from the normal to the ab plane": 2.6, "along b": 3.1, "at 3° from a": 3.2}, "electron_density_of_states_mass_mₑ": 2.3, "effective_density_of_conduction_states_at_300_K_per_cm3": 8.5e+19, "conduction_bottom_at": "zone-boundary point k = (0.5, 0.5, −0.5)", "distance_to_the_next_conduction_band_of_its_spin_eV": 0.0, "distance_to_the_conduction_bottom_of_the_other_spin_eV": 0.29, "hole_mass_mₑ": "over 50", "hole_masses_by_direction_mₑ": {"along a": "over 50", "along b": "over 50", "normal to the ab plane": "over 50"}, "hole_density_of_states_mass_mₑ": 19, "effective_density_of_valence_states_at_300_K_per_cm3": 2e+21, "valence_top_at": "zone-boundary point k = (0, 0, 0.5)", "distance_to_the_next_valence_band_of_its_spin_eV": 0.0, "distance_to_the_valence_top_of_the_other_spin_eV": 0.88}, "structure": {"cell": {"a": 7.889, "b": 13.68, "c": 7.847, "beta": 109.63}, "sites": [["Na", "2a", 0, 0, 0], ["Na", "4g", 0, 0.3326, 0], ["Ce", "4h", 0, 0.1667, 0.5], ["Np", "2d", 0, 0.5, 0.5], ["Te", "4i", 0.2507, 0, 0.743], ["Te", "8j", 0.246, 0.3346, 0.7429]], "relaxed_in": "r²SCAN+rVV10", "starting_structure": "a calculated one from the Alexandria database"}, "ground_state": {"method": "r²SCAN+rVV10", "program": "dft", "energy_above_hull_meV_per_atom": 0, "magnetic_order": "ferromagnetic", "kind_of_order_is_decided_in_this_method": false}, "notes_on_the_results": {"notes": ["Holes, whose edge lies at the zone-boundary point k = (0, 0, 0.5): 110 mₑ along a, 110 along b and 1900 normal to the ab plane, with a harmonic mean of 160. Their density-of-states mass, that of one band with both spins which would hold as many carriers as all their valleys do, is 18.5 mₑ. At the edge's own wavevector, the next band of its spin lies 0.06 eV lower. Among the states within 0.1 eV of the edge, that vertical distance falls to zero. The other spin's edge lies about 0.88 eV lower.", "HSE06 puts the valence top at Γ, so the holes' masses may differ from these.", "The gap of these bands, 0.85 eV, is well under HSE06's, 1.60, so their edges may be other states than the real ones, or have other shapes.", "The conduction band may be cerium's 4f, which r²SCAN misplaces.", "The remaining notes are on the crystal's structure and ground state.", "The magnetic order is undecided, since the lowest states are too close to rank with confidence.", "The gap depends on the order: in r²SCAN+rVV10 and on the same k-points, another state, with opposed spins and no net moment, has a gap that is 0.10 eV wider.", "Beside the open 4f shell of trivalent Ce, the gap in r²SCAN+rVV10 usually opens at the 4f levels, and one of this size was typically a third of HSE06's in our tests."], "on_the_method": {"known_error": "We have no test on magnets or on bands as narrow as its holes', whose masses depend strongly on the functional, and whose real carriers often hop as small polarons."}}, "run_times": {"this_property": ["r²SCAN+rVV10 single point with band energies, 6 runs (12 atoms, 96 k-points, spin-polarised): from 79 s (bands at 273 k-points) to 4.6 min (bands at 320 k-points) on 16 vCPUs, summing to 15 min.", "BoltzTraP2, band interpolation and Boltzmann transport (12 atoms, 14 bands, 539 irreducible k-points): 9 s on 4 vCPUs (AMD EPYC).", "Together these used 4.1 vCPU-hours."]}}